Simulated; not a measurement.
{"formula": "CuNiSbS3", "space_group": "P2_12_12_1", "property": "large polarons", "method": {"name": "r²SCAN, by Fröhlich's model and Feynman's solution of it, from the band masses, the Born charges and the vibrations at Γ", "program": "dft", "known_error": "In our tests on six simple semiconductors and halides, the electrons' coupling lay within 20% of the value that follows from measurements in five (listed by Devreese, arXiv:cond-mat/0004497) and was half of it in CuCl (whose measured phonon we took from memory), and holes, edges of d or f bands and compounds of Pb, Bi or Po weren't tested."}, "notes": ["Spin–orbit coupling is left out. Where an edge is made of the levels of Sb, other than s levels, it can change that carrier's mass severalfold, and the other values change with the mass.", "Masses are in electron masses, at the polar phonons' energy from each band edge, and α is the Fröhlich coupling. The model leaves out short-range forces, which can trap a carrier whatever its α.", "Here k is in the reciprocal vectors of the cell that is given.", "The remaining notes are on the crystal's structure and ground state.", "r²SCAN puts Cu's and Ag's filled d levels too high, so such a compound's gap is typically 0.6 to 1.1 eV too narrow, and can close."], "caution": "Some of these results are doubtful; see the notes after them.", "values": {"electron_frohlich_coupling": 0.371, "electron_polaron_binding_meV": 6.2, "electron_polaron_mass_m_e": 0.63, "hole_frohlich_coupling": 0.499, "hole_polaron_binding_meV": 8.2, "hole_polaron_mass_m_e": 1.0, "mean_longitudinal_polar_phonon_meV": 17}, "structure": {"cell": {"a": 4.907, "b": 7.44, "c": 12.326}, "sites": [["Cu", "4a", 0.0201, 0.1209, 0.4366], ["Ni", "4a", 0.0081, 0.6291, 0.7488], ["Sb", "4a", 0.0458, 0.1275, 0.1331], ["S", "4a", 0.2146, 0.1253, 0.9094], ["S", "4a", 0.223, 0.6296, 0.9075], ["S", "4a", 0.2191, 0.3768, 0.7045]], "relaxed_in": "r²SCAN", "starting_structure": "a calculated one from the Materials Project"}, "ground_state": {"method": "r²SCAN", "program": "dft", "energy_above_hull_meV_per_atom": 0, "magnetic_order": "none"}, "notes_on_the_results": {"notes": ["ε∞ is 18.36 and ε₀ is 26.3, and 1/ε∞ − 1/ε₀, as a mean over directions, is 0.0164. The longitudinal polar modes that screen most lie between 9 and 39 meV. One mean stands for them only roughly.", "Electrons, at a point near k = (0.36, 0, 0): the conductivity mass is 0.59, and α uses ⟨√m⟩² = 0.59. Summed over the polar modes, α is 0.37, and with a mean phonon of 17 meV the length √(ħ/2mω) is 19.7 Å. The polaron is bound by 6.2 meV, and its mass is 0.63. Another valley at a point near k = (0, 0.25, 0.22), 0.08 eV further from the gap, is left out.", "Holes, at a point near k = (0.36, 0, 0): the conductivity mass is 0.93, and α uses ⟨√m⟩² = 1.1. Summed over the polar modes, α is 0.50, and with a mean phonon of 16 meV the length √(ħ/2mω) is 14.4 Å. The polaron is bound by 8.2 meV, and its mass is 1.0. With the band's anisotropy, the coupling is taken to add to the polaron's mass as α = 0.69 would in a round band. By direction and band, the masses run from about 0.42 to 3.8 or more, so one mass stands for them only roughly.", "With so narrow a calculated gap, ε∞ and a light band's mass can be far off, and the polarons' values with them."]}, "run_times": {"this_property": ["r²SCAN DFPT Γ-point phonons, permittivity and Born charges with their ground state (24 atoms, 108 k-points, further k-points of its own for the field's response): 13 min on 16 vCPUs (Intel Xeon).", "r²SCAN single point with band energies, 4 runs (24 atoms, 60 k-points): from 10 s (bands at 24 k-points) to 34 s (bands at 20 k-points) on 16 vCPUs, summing to 1.7 min.", "Together these used 3.8 vCPU-hours."]}}